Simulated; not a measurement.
{"series": "Guests put into the same voids of amorphous Ru₅₀Zr₅₀, in which only the guest changes", "guest": "La", "host": "amorphous Ru₅₀Zr₅₀", "what": "One extra La atom, put in turn into each cell's roomiest void and the roomiest that lies 4.5 Å or more from that, and the lowest way that was found out of the place in which it comes to rest. That can be the site of a host atom, which it has pushed away. These are single hops, often uphill or with neighbours moving too, and not a path across the film.", "method": "Plane-wave PAW DFT in our DFT code, in neutral cells at the host's own lattice, with a Gaussian smearing of 0.1 eV and no vibrational terms. r²SCAN relaxed the atoms to about 0.025 eV/Å, and ran climbing-image elastic bands to 0.06, at the one k-point (¼, ¼, ¼) and without the program's default test that a top has only one unstable direction. Its energies are single points with a search for lower electronic states, on a shifted 2×2×2 mesh, with a smooth cutoff centred on 510 eV, and are extrapolated to no smearing. PBEsol and RPBE have the same structures, scaled to the host's volume in that functional, with no relaxation or search of their own, so a very low barrier can come out negative. They start from r²SCAN's state, or for a foreign guest from V to Ni afresh, with a moment on it.", "search": "The learned potential PET-MAD-S 1.6 let the guest fall, up to six times, to any lower state that it found within 2 Å or behind a barrier under 0.3 eV. It then pulled it in up to 16 directions until it rested in a well 2 Å or more away, and relaxed up to six of those paths. r²SCAN ran up to four of the lowest. From r²SCAN's start, another learned potential then made bands to up to 32 points around the guest, and r²SCAN ran up to three of the lowest. Where r²SCAN met a lower start, both searches proposed again from there, for up to six rounds in all. r²SCAN's lowest band from the last start that moves the guest 1.8 Å or more is given, with any that ends in a well preferred.", "definitions": "The solution energy is the cell's with the guest, less the host's and that of an atom of the guest's element. Where the host relaxed to a lower state once the guest was taken out, that state is the reference (host_settled_by_eV). The barrier is the path's top over its start, and the top over the element is the sum of those two. Any settling of the glass along the path counts in its top and end. An element's reference is its crystal, relaxed in each functional: double hexagonal close-packed La. A rate is (kT/h) exp(−barrier/kT), with that prefactor assumed, for a guest that is already at the start. It ignores the hop back, and so is no rate of diffusion. Neighbours lie within 0.45 Å of the sum of the two covalent radii. Charges and volumes are Bader's, and are null where the program warned of unstable basins at or beside the guest, and for Be, whose charges proved erratic. Moments are Hirshfeld's, and in a host that is otherwise no magnet a small one on the cell alone may be an artefact. atoms_near lists those within 3.6 Å of the guest, by their x, y and z from it in Å. band is at the one k-point, and gives each image's distance of the guest from its start in Å, and its energy in eV. Of the other bands, an unfinished one was usually stopped as too high, so its top is no saddle, and one to no well ends under 0.05 eV below its top. band's_warnings are the program's own codes. estimated_change_at_a_relaxed_volume_eV comes from the pressures and the bulk modulus, and isn't included in any value.", "lab_check": "This missed its check. In 16 scored cases in glasses of metals alone, the main method's mean barrier was on average 48% from the measured activation energy of diffusion (Hahn et al., 1987; Dörner and Mehrer, 1991; Sharma et al., 1994; Faupel et al., 2003; Rigoni et al., 2024), and too low in all, where our mark was 20%. So these single hops' barriers and rates shouldn't be taken for those of long-range diffusion. Changes between guests in one glass were off by a mean of 0.18 eV, or 65% of their measured size, and 8 of the 8 over 0.3 eV had the right sign. Ag's mean barrier in CuZr was 32% over a doubtful measurement that we had set aside beforehand. No solution energy was checked.", "known_errors": "Sites differ, so in nitrides and carbides a case's mean solution energy has a standard error of about 0.24 eV (34% of its typical size), and its mean barrier one of 0.23 eV (18%). In other hosts those are 0.16 eV (26%) and 0.18 eV (16%). A missed path leaves a barrier too high, and a missed site leaves a solution energy too high and usually its barrier too low. A settling of the glass that no run exposed counts as binding, and leaves a solution energy too low. The later rounds of the search lowered the first round's top by over 0.1 eV in 161 of 791 voids. In 5% of hops the motion across the top is chiefly the host's, so the barrier of the guest's own step may differ. In 15 cases, a search twice as hard from another seed moved 90 solution energies by a mean of 0.24 eV (31% of their mean size): 22 down and 14 up by over 0.1 eV, and at worst by 2.0. It moved 88 barriers by a mean of 0.29 eV (22% of their mean size): 22 down and 24 up by over 0.1 eV, and at worst by 2.5. It moved those 15 cases' mean barriers by a mean of 0.16 eV (12% of their mean size). Going from the one k-point to the mesh moved 1309 barriers of voids and vacancies by a mean of 0.05 eV (5% of their mean size), and a 3×3×3 mesh then moved 16 voids' barriers by a mean of 0.02 eV (1% of their mean size). VASP's r²SCAN, on the same structures, differed from 23 barriers by a mean of 0.005 eV (0.5% of their mean size). The test of a top's order left 13 voids' barriers unchanged, 12 of them in metallic glasses. Three more, in trial cells of nitrides, gave no comparison, as the repeat found a lower start. No larger cell was tried.", "the_host": {"cells": "3 periodic cells with no surface, chosen from four or five for a low energy and no strong Bragg peak, though so small a cell can be partly ordered or demixed. Learned potentials quenched them from the melt (NEP89, under 1 GPa, at about 7 and 30 K/ps; PET-MAD-S 1.6 at about 50 K/ps). The learned PET-MAD-S 1.6 annealed each briefly and kept whichever of 570 or more local disturbances, swaps of unlike atoms among them, lowered it, and r²SCAN relaxed it to about zero stress. Such a glass can still settle further, and a deposited film can be more porous, less pure or crystalline.", "atoms_in_a_cell": {"Ru": 50, "Zr": 50}, "in_r²SCAN_without_spin": {"density_g_cm3": 8.82, "one_cell's_rough_bulk_modulus_GPa": 170, "states_at_the_Fermi_level_per_eV_and_atom": 0.71}}, "over_the_voids": {"solution_energy_eV": {"count": 6, "mean": {"r²SCAN": 1.29, "PBEsol": 1.08, "RPBE": 1.2}, "r²SCAN's_range": [0.78, 2.19], "r²SCAN's_standard_error": 0.21, "methods'_agreement_beyond_0.05_eV": {"on_each_member's_sign": {"agree": 6, "disagree": 0}, "on_each_pair's_order": {"agree": 13, "disagree": 0, "too_close_to_tell": 2}}}, "barrier_eV": {"count": 6, "mean": {"r²SCAN": 1.34, "PBEsol": 1.41, "RPBE": 1.33}, "r²SCAN's_range": [0.64, 2.33], "r²SCAN's_standard_error": 0.26, "methods'_agreement_beyond_0.05_eV": {"on_each_member's_sign": {"agree": 6, "disagree": 0}, "on_each_pair's_order": {"agree": 14, "disagree": 0, "too_close_to_tell": 1}}}, "top_over_the_element_eV": {"count": 6, "mean": {"r²SCAN": 2.63, "PBEsol": 2.49, "RPBE": 2.53}, "r²SCAN's_range": [2.16, 3.15], "r²SCAN's_standard_error": 0.17, "methods'_agreement_beyond_0.05_eV": {"on_each_member's_sign": {"agree": 6, "disagree": 0}, "on_each_pair's_order": {"agree": 13, "disagree": 0, "too_close_to_tell": 2}}}}, "voids": [{"cell": 1, "took_the_site_of_a_host_atom": "Ru", "solution_energy_eV": {"r²SCAN": 0.79, "PBEsol": 0.6, "RPBE": 0.75}, "barrier_eV": {"r²SCAN": 1.84, "PBEsol": 1.94, "RPBE": 1.86}, "top_over_the_element_eV": {"r²SCAN": 2.63, "PBEsol": 2.54, "RPBE": 2.6}, "end_over_start_eV": {"r²SCAN": 0.36, "PBEsol": 0.37, "RPBE": 0.33}, "log10_of_the_hop's_rate_per_s": {"100 °C": {"r²SCAN": -12.0, "PBEsol": -13.3, "RPBE": -12.2, "spread": 1.3}, "400 °C": {"r²SCAN": -0.6, "PBEsol": -1.4, "RPBE": -0.7, "spread": 0.8}}, "in_r²SCAN": {"start's_distance_from_the_void_Å": 1.6, "at_the_start": {"neighbours": {"Ru": {"count": 6, "shortest_Å": 2.64, "mean_Å": 3.03}, "Zr": {"count": 8, "shortest_Å": 3.03, "mean_Å": 3.33}}, "charge_e": 0.79, "volume_Å³": 20.9, "moment_μB": 0.0, "atoms_near": "Ru -0.42 -2.43 0.94; Ru -2.46 0.93 -1.00; Ru 1.75 -0.73 2.17; Ru -0.67 2.88 0.37; Zr 0.76 2.26 -1.87; Zr 0.79 -2.37 -1.82; Zr -2.31 -2.05 -0.91; Zr -2.85 0.07 1.54; Zr 2.93 1.31 0.55; Zr 0.52 1.82 2.68; Ru 2.42 -2.28 0.32; Ru 1.16 -0.31 -3.30"}, "host_atoms_displaced_over_1_Å_at_the_start": {"Ru": 1}, "rise_in_the_cell's_pressure_on_insertion_GPa": 2.67, "estimated_change_at_a_relaxed_volume_eV": {"solution_energy": -0.24, "barrier": -0.02}, "at_the_top": {"neighbours": {"Ru": {"count": 8, "shortest_Å": 2.75, "mean_Å": 3.07}, "Zr": {"count": 6, "shortest_Å": 2.72, "mean_Å": 3.24}}, "charge_e": 0.79, "volume_Å³": 20.2, "moment_μB": 0.0, "atoms_near": "Zr -2.53 0.52 -0.85; Ru 2.50 0.76 -0.86; Zr 1.83 1.06 1.83; Ru -0.01 -1.35 2.62; Ru 2.44 -1.37 1.16; Ru 0.73 0.97 -2.79; Ru 0.54 2.86 -0.93; Ru 0.44 -2.97 0.72; Ru -1.12 -0.75 -2.95; Zr 1.77 -1.99 -1.87; Zr -1.38 -2.72 -1.33; Zr -1.78 1.11 2.63; Ru -2.24 -2.32 1.18"}, "moving_most_across_the_top": "Zr, 2.7 Å from the guest", "at_the_end": {"neighbours": {"Ru": {"count": 7, "shortest_Å": 2.53, "mean_Å": 3.1}, "Zr": {"count": 9, "shortest_Å": 2.96, "mean_Å": 3.62}}, "charge_e": 0.88, "volume_Å³": 20.8, "moment_μB": 0.0}, "jump_Å": 2.75, "neighbours_left_behind": 7, "other_atoms_that_moved_over_1_Å": ["Zr 3.3"], "band": [[0.0, 0.0], [0.1, 0.18], [0.2, 0.26], [0.8, 0.36], [1.3, 0.65], [1.9, 1.34], [2.3, 1.81], [2.5, 1.56], [2.5, 1.45], [2.6, 0.67], [2.8, 0.38]], "other_bands'_tops_eV": ["2.02"], "moved_with_spin": false, "rise_in_the_cell's_pressure_from_start_to_top_GPa": 0.13}}, {"cell": 1, "solution_energy_eV": {"r²SCAN": 1.27, "PBEsol": 1.03, "RPBE": 1.17}, "barrier_eV": {"r²SCAN": 1.14, "PBEsol": 1.14, "RPBE": 1.11}, "top_over_the_element_eV": {"r²SCAN": 2.41, "PBEsol": 2.17, "RPBE": 2.27}, "end_over_start_eV": {"r²SCAN": 0.8, "PBEsol": 0.89, "RPBE": 0.8}, "log10_of_the_hop's_rate_per_s": {"100 °C": {"r²SCAN": -2.5, "PBEsol": -2.5, "RPBE": -2.0, "spread": 0.5}, "400 °C": {"r²SCAN": 4.6, "PBEsol": 4.6, "RPBE": 4.9, "spread": 0.3}}, "in_r²SCAN": {"start's_distance_from_the_void_Å": 4.4, "at_the_start": {"neighbours": {"Ru": {"count": 9, "shortest_Å": 2.57, "mean_Å": 3.17}, "Zr": {"count": 6, "shortest_Å": 2.89, "mean_Å": 3.21}}, "charge_e": 0.88, "volume_Å³": 19.7, "moment_μB": 0.0, "atoms_near": "Ru 2.04 -0.47 1.49; Ru -0.72 1.52 -2.12; Zr -2.17 -1.11 -1.56; Ru -2.88 0.47 0.75; Zr 1.97 -1.95 -1.25; Ru 0.34 -2.75 1.42; Ru -0.80 1.56 2.63; Zr -1.50 2.83 0.17; Zr 2.92 1.28 -0.40; Zr -1.15 -1.03 2.89; Ru 0.24 -1.12 -3.13; Ru -2.30 -2.32 0.81; Ru -0.40 -3.39 -1.11"}, "host_atoms_displaced_over_1_Å_at_the_start": {"Ru": 1, "Zr": 1}, "rise_in_the_cell's_pressure_on_insertion_GPa": 2.53, "estimated_change_at_a_relaxed_volume_eV": {"solution_energy": -0.22, "barrier": -0.05}, "at_the_top": {"neighbours": {"Ru": {"count": 6, "shortest_Å": 2.61, "mean_Å": 3.04}, "Zr": {"count": 9, "shortest_Å": 2.88, "mean_Å": 3.54}}, "charge_e": 0.84, "volume_Å³": 20.6, "moment_μB": 0.0, "atoms_near": "Ru -0.26 0.00 -2.60; Ru -0.06 -0.02 2.63; Ru 1.77 -1.66 1.42; Zr -1.40 2.18 -1.25; Ru -2.61 -1.09 0.60; Zr -1.24 -2.55 -1.43; Zr 2.08 1.54 1.91; Zr 3.35 -0.35 -0.45; Ru 0.27 3.40 0.48"}, "moving_most_across_the_top": "the guest", "at_the_end": {"neighbours": {"Ru": {"count": 6, "shortest_Å": 2.65, "mean_Å": 2.99}, "Zr": {"count": 10, "shortest_Å": 2.88, "mean_Å": 3.53}}, "charge_e": 0.88, "volume_Å³": 20.5, "moment_μB": 0.0}, "jump_Å": 2.39, "neighbours_left_behind": 6, "other_atoms_that_moved_over_1_Å": ["Zr 2.0", "Zr 1.2", "Zr 1.1", "Ru 1.0"], "band": [[0.0, 0.0], [0.3, 0.06], [0.7, 0.33], [0.9, 0.52], [1.1, 0.84], [1.3, 1.06], [1.6, 1.13], [2.0, 1.04], [2.3, 0.89], [2.4, 0.78], [2.4, 0.77]], "other_bands'_tops_eV": ["1.67 (unfinished)"], "moved_with_spin": false, "rise_in_the_cell's_pressure_from_start_to_top_GPa": 0.3}}, {"cell": 2, "solution_energy_eV": {"r²SCAN": 1.2, "PBEsol": 1.02, "RPBE": 1.12}, "barrier_eV": {"r²SCAN": 1.1, "PBEsol": 1.19, "RPBE": 1.11}, "top_over_the_element_eV": {"r²SCAN": 2.31, "PBEsol": 2.22, "RPBE": 2.22}, "end_over_start_eV": {"r²SCAN": 0.79, "PBEsol": 0.9, "RPBE": 0.81}, "log10_of_the_hop's_rate_per_s": {"100 °C": {"r²SCAN": -2.0, "PBEsol": -3.2, "RPBE": -2.1, "spread": 1.2}, "400 °C": {"r²SCAN": 4.9, "PBEsol": 4.2, "RPBE": 4.9, "spread": 0.7}}, "in_r²SCAN": {"start's_distance_from_the_void_Å": 1.3, "at_the_start": {"neighbours": {"Ru": {"count": 5, "shortest_Å": 2.5, "mean_Å": 3.05}, "Zr": {"count": 9, "shortest_Å": 3.08, "mean_Å": 3.35}}, "charge_e": 0.74, "volume_Å³": 21.6, "moment_μB": 0.0, "atoms_near": "Ru -0.99 2.20 0.66; Ru -2.24 -1.47 -0.86; Ru -0.87 -0.62 -2.86; Zr 2.16 0.24 -2.18; Zr 0.95 -2.95 -0.08; Ru 0.70 -1.60 2.58; Zr 0.86 1.65 2.68; Zr 2.96 -0.66 1.32; Zr -2.15 0.25 2.53; Zr -0.48 2.05 -2.76; Zr -3.30 0.96 -0.55; Zr 1.43 3.18 -0.20"}, "host_atoms_displaced_over_1_Å_at_the_start": {"Ru": 2, "Zr": 1}, "rise_in_the_cell's_pressure_on_insertion_GPa": 2.98, "estimated_change_at_a_relaxed_volume_eV": {"solution_energy": -0.29, "barrier": -0.08}, "at_the_top": {"neighbours": {"Ru": {"count": 5, "shortest_Å": 2.45, "mean_Å": 2.97}, "Zr": {"count": 9, "shortest_Å": 2.96, "mean_Å": 3.47}}, "charge_e": 0.61, "volume_Å³": 21.4, "moment_μB": 0.0, "atoms_near": "Ru -0.32 2.00 -1.37; Ru 1.30 -1.39 1.75; Ru -1.74 -1.42 -1.64; Zr 1.32 1.95 1.79; Zr 1.32 -2.62 -1.11; Zr -1.93 0.89 2.38; Zr -1.15 -2.88 0.78; Zr -2.90 1.01 -1.49; Zr 3.41 -0.36 0.39; Ru -3.34 -0.94 0.59; Ru -0.34 -0.46 -3.48"}, "moving_most_across_the_top": "the guest", "at_the_end": {"neighbours": {"Ru": {"count": 7, "shortest_Å": 2.5, "mean_Å": 3.09}, "Zr": {"count": 8, "shortest_Å": 2.87, "mean_Å": 3.42}}, "charge_e": 0.76, "volume_Å³": 20.2, "moment_μB": 0.0}, "jump_Å": 2.13, "neighbours_left_behind": 5, "other_atoms_that_moved_over_1_Å": ["Zr 1.9", "Ru 1.5", "Ru 1.3", "Ru 1.2", "Zr 1.0"], "band": [[0.0, 0.0], [0.1, 0.05], [0.4, 0.31], [0.6, 0.66], [0.9, 1.04], [1.0, 1.09], [1.4, 1.03], [1.6, 1.0], [1.9, 1.04], [2.0, 0.93], [2.1, 0.8]], "other_bands'_tops_eV": ["1.32 (unfinished)", "1.59 (unfinished)", "2.50 (unfinished)"], "moved_with_spin": false, "rise_in_the_cell's_pressure_from_start_to_top_GPa": 0.4}}, {"cell": 2, "took_the_site_of_a_host_atom": "Zr", "solution_energy_eV": {"r²SCAN": 0.78, "PBEsol": 0.63, "RPBE": 0.69}, "barrier_eV": {"r²SCAN": 2.33, "PBEsol": 2.52, "RPBE": 2.37}, "top_over_the_element_eV": {"r²SCAN": 3.11, "PBEsol": 3.16, "RPBE": 3.06}, "end_over_start_eV": {"r²SCAN": 0.71, "PBEsol": 0.65, "RPBE": 0.7}, "log10_of_the_hop's_rate_per_s": {"100 °C": {"r²SCAN": -18.5, "PBEsol": -21.2, "RPBE": -19.2, "spread": 2.7}, "400 °C": {"r²SCAN": -4.3, "PBEsol": -5.7, "RPBE": -4.6, "spread": 1.4}}, "in_r²SCAN": {"start's_distance_from_the_void_Å": 1.8, "at_the_start": {"neighbours": {"Ru": {"count": 7, "shortest_Å": 2.95, "mean_Å": 3.26}, "Zr": {"count": 9, "shortest_Å": 2.99, "mean_Å": 3.36}}, "charge_e": 0.93, "volume_Å³": 21.4, "moment_μB": 0.0, "atoms_near": "Ru 1.07 -1.98 -1.91; Zr -0.88 0.19 -2.85; Ru -0.12 -0.93 2.91; Zr 2.08 -1.68 1.51; Zr -2.24 1.70 1.36; Ru -3.18 -0.21 -0.31; Ru 0.60 2.89 1.32; Ru 1.70 0.99 -2.60; Zr -2.04 -2.10 1.44; Zr 2.61 1.98 -0.29; Zr -0.13 2.99 -1.53; Ru -0.44 1.57 3.08"}, "host_atoms_displaced_over_1_Å_at_the_start": {"Ru": 1, "Zr": 2}, "rise_in_the_cell's_pressure_on_insertion_GPa": 2.73, "estimated_change_at_a_relaxed_volume_eV": {"solution_energy": -0.25, "barrier": -0.15}, "at_the_top": {"neighbours": {"Ru": {"count": 5, "shortest_Å": 2.47, "mean_Å": 3.12}, "Zr": {"count": 10, "shortest_Å": 2.84, "mean_Å": 3.45}}, "charge_e": 0.56, "volume_Å³": 21.6, "moment_μB": 0.0, "atoms_near": "Ru 0.16 2.47 0.04; Ru -0.38 -1.75 1.73; Zr -2.55 1.25 0.04; Zr 2.22 1.09 -1.66; Zr 0.87 -2.85 -0.54; Zr 2.52 -1.06 1.42; Ru -1.35 1.23 2.55; Zr -1.05 -0.56 -3.17; Zr -0.66 2.33 -2.62"}, "moving_most_across_the_top": "Zr, 3.1 Å from the guest", "at_the_end": {"neighbours": {"Ru": {"count": 8, "shortest_Å": 2.55, "mean_Å": 3.04}, "Zr": {"count": 8, "shortest_Å": 2.88, "mean_Å": 3.45}}, "charge_e": 0.85, "volume_Å³": 19.3, "moment_μB": 0.0}, "jump_Å": 3.81, "neighbours_left_behind": 10, "other_atoms_that_moved_over_1_Å": ["Zr 3.1", "Zr 2.9"], "band": [[0.0, 0.0], [0.2, 0.84], [0.8, 1.92], [1.6, 2.39], [2.1, 2.19], [2.1, 1.92], [2.3, 2.22], [3.0, 2.25], [3.3, 1.98], [3.5, 1.4], [3.8, 0.71]], "other_bands'_tops_eV": ["2.80", "2.83 (unfinished)", "3.63 (unfinished)"], "moved_with_spin": false, "rise_in_the_cell's_pressure_from_start_to_top_GPa": 0.74}}, {"cell": 3, "took_the_site_of_a_host_atom": "Zr", "solution_energy_eV": {"r²SCAN": 2.19, "PBEsol": 1.94, "RPBE": 2.05}, "barrier_eV": {"r²SCAN": 0.96, "PBEsol": 1.0, "RPBE": 0.86}, "top_over_the_element_eV": {"r²SCAN": 3.15, "PBEsol": 2.94, "RPBE": 2.92}, "end_over_start_eV": {"r²SCAN": 0.63, "PBEsol": 0.48, "RPBE": 0.64}, "log10_of_the_hop's_rate_per_s": {"100 °C": {"r²SCAN": -0.1, "PBEsol": -0.6, "RPBE": 1.2, "spread": 1.8}, "400 °C": {"r²SCAN": 5.9, "PBEsol": 5.7, "RPBE": 6.7, "spread": 1.0}}, "in_r²SCAN": {"start's_distance_from_the_void_Å": 2.1, "at_the_start": {"neighbours": {"Ru": {"count": 6, "shortest_Å": 2.7, "mean_Å": 2.97}, "Zr": {"count": 9, "shortest_Å": 3.12, "mean_Å": 3.54}}, "charge_e": 0.94, "volume_Å³": 21.1, "moment_μB": 0.0, "atoms_near": "Ru 2.15 -0.29 -1.60; Ru -0.16 -2.65 0.72; Ru 0.46 2.73 0.34; Ru 2.45 -1.21 1.51; Zr -2.68 -1.50 0.52; Zr -2.85 1.39 -0.51; Ru -1.87 -0.08 2.63; Ru 0.85 1.17 2.89; Zr 2.94 1.22 0.62; Zr 0.22 -1.57 3.18; Zr 1.51 2.38 -2.17"}, "host_atoms_displaced_over_1_Å_at_the_start": {"Ru": 2, "Zr": 1}, "rise_in_the_cell's_pressure_on_insertion_GPa": 2.96, "estimated_change_at_a_relaxed_volume_eV": {"solution_energy": -0.3, "barrier": -0.05}, "at_the_top": {"neighbours": {"Ru": {"count": 8, "shortest_Å": 2.89, "mean_Å": 3.4}, "Zr": {"count": 9, "shortest_Å": 3.06, "mean_Å": 3.48}}, "charge_e": 1.06, "volume_Å³": 22.1, "moment_μB": 0.0, "atoms_near": "Ru -0.70 -2.47 1.32; Ru 2.98 -0.27 0.03; Zr 2.06 1.68 1.51; Ru 1.77 -0.94 2.41; Ru -0.55 2.97 1.00; Zr -2.82 -0.94 1.24; Zr 0.57 2.75 -1.58; Zr 1.88 -2.68 -0.39; Zr -1.24 -2.91 -1.24; Zr -1.24 -0.14 -3.19; Ru 0.72 -1.99 -2.78; Zr -3.10 1.81 0.23"}, "moving_most_across_the_top": "Ru, 4.7 Å from the guest", "at_the_end": {"neighbours": {"Ru": {"count": 7, "shortest_Å": 2.65, "mean_Å": 3.2}, "Zr": {"count": 7, "shortest_Å": 2.89, "mean_Å": 3.16}}, "charge_e": 0.81, "volume_Å³": 21.1, "moment_μB": 0.0}, "jump_Å": 2.06, "neighbours_left_behind": 5, "other_atoms_that_moved_over_1_Å": ["Ru 2.5", "Zr 2.5", "Zr 1.9", "Ru 1.8"], "band": [[0.0, 0.0], [0.3, 0.43], [0.5, 0.73], [0.7, 0.79], [1.0, 0.95], [1.3, 0.88], [1.6, 0.67], [1.8, 0.54], [1.9, 0.42], [2.0, 0.64], [2.1, 0.64]], "band's_warnings": ["neb_end_point"], "other_bands'_tops_eV": ["1.37 (unfinished)"], "moved_with_spin": false, "rise_in_the_cell's_pressure_from_start_to_top_GPa": 0.23}}, {"cell": 3, "took_the_site_of_a_host_atom": "Zr", "solution_energy_eV": {"r²SCAN": 1.52, "PBEsol": 1.27, "RPBE": 1.43}, "barrier_eV": {"r²SCAN": 0.64, "PBEsol": 0.65, "RPBE": 0.68}, "top_over_the_element_eV": {"r²SCAN": 2.16, "PBEsol": 1.93, "RPBE": 2.12}, "end_over_start_eV": {"r²SCAN": 0.1, "PBEsol": 0.22, "RPBE": 0.28}, "log10_of_the_hop's_rate_per_s": {"100 °C": {"r²SCAN": 4.3, "PBEsol": 4.1, "RPBE": 3.7, "spread": 0.6}, "400 °C": {"r²SCAN": 8.4, "PBEsol": 8.3, "RPBE": 8.0, "spread": 0.4}}, "in_r²SCAN": {"start's_distance_from_the_void_Å": 2.2, "at_the_start": {"neighbours": {"Ru": {"count": 6, "shortest_Å": 2.56, "mean_Å": 3.09}, "Zr": {"count": 7, "shortest_Å": 3.05, "mean_Å": 3.32}}, "charge_e": 0.84, "volume_Å³": 21.5, "moment_μB": 0.0, "atoms_near": "Ru -2.44 0.61 -0.50; Ru -1.64 0.12 2.51; Ru 2.70 0.94 1.05; Zr -0.64 1.15 -2.75; Zr -2.08 -2.10 0.84; Zr 2.06 -2.33 0.36; Zr 0.68 1.06 2.94; Ru -0.05 -3.03 -1.16; Ru -1.78 -1.40 -2.37; Zr 2.67 0.00 -1.96; Ru 1.71 2.37 -1.71; Zr -0.54 3.41 0.31"}, "host_atoms_displaced_over_1_Å_at_the_start": {"Ru": 2, "Zr": 1}, "rise_in_the_cell's_pressure_on_insertion_GPa": 2.39, "estimated_change_at_a_relaxed_volume_eV": {"solution_energy": -0.2, "barrier": -0.01}, "at_the_top": {"neighbours": {"Ru": {"count": 6, "shortest_Å": 2.68, "mean_Å": 3.07}, "Zr": {"count": 7, "shortest_Å": 2.93, "mean_Å": 3.29}}, "charge_e": 0.68, "volume_Å³": 21.3, "moment_μB": 0.0, "atoms_near": "Ru -2.28 1.38 0.20; Ru -0.12 -2.67 -0.51; Ru -1.79 -0.80 -1.89; Zr -0.70 1.97 -2.06; Zr 0.69 1.28 2.59; Zr -2.11 -1.70 1.46; Zr 2.14 -2.02 1.11; Zr 2.79 0.67 -1.40; Ru 2.85 0.98 1.28; Ru -1.63 0.54 3.04; Ru 1.68 2.95 -1.00"}, "moving_most_across_the_top": "Zr, 3.0 Å from the guest", "at_the_end": {"neighbours": {"Ru": {"count": 8, "shortest_Å": 2.46, "mean_Å": 3.38}, "Zr": {"count": 8, "shortest_Å": 2.84, "mean_Å": 3.24}}, "charge_e": 0.57, "volume_Å³": 21.1, "moment_μB": 0.0}, "jump_Å": 2.35, "neighbours_left_behind": 3, "other_atoms_that_moved_over_1_Å": ["Zr 2.4", "Ru 1.1", "Ru 1.1"], "band": [[0.0, 0.0], [0.1, 0.19], [0.3, 0.26], [0.4, 0.46], [0.5, 0.53], [0.6, 0.62], [0.9, 0.69], [1.2, 0.64], [1.8, 0.51], [2.2, 0.35], [2.4, 0.22]], "other_bands'_tops_eV": ["0.71", "1.19 (unfinished)", "2.42 (unfinished)"], "moved_with_spin": false, "rise_in_the_cell's_pressure_from_start_to_top_GPa": 0.07}}], "run_times": ["a search for paths on the learned potential PET-MAD-S 1.6 (101 atoms): 2,973 s on 16 vCPUs (Intel Xeon).", "r²SCAN relaxations and elastic bands in our DFT code, for a guest in a void, 11 runs (101 atoms): 34 to 180 s each on one H100.", "searches for saddles and their ends with a learned potential, and not DFT, 6 runs (101 atoms): 6 to 68 s each on one shared H100.", "a search for paths on the learned potential PET-MAD-S 1.6, 2 runs (101 atoms): 1,465 to 1,610 s each on 4 vCPUs (AMD EPYC).", "searches for lower electronic states, and single points in r²SCAN, PBEsol and RPBE, in our DFT code, 7 runs (100 to 101 atoms): 48 to 141 s each on one H100.", "r²SCAN relaxation of an element's crystal in our DFT code (4 atoms): 338 s on 8 vCPUs (AMD EPYC).", "PBEsol relaxation of an element's crystal in our DFT code (4 atoms): 19 s on 8 vCPUs (AMD EPYC).", "RPBE relaxation of an element's crystal in our DFT code (4 atoms): 20 s on 8 vCPUs (AMD EPYC).", "searches for lower electronic states, and single points in r²SCAN, PBEsol and RPBE, in our DFT code, 2 runs (100 atoms): 42 to 43 s each on one H200."]}